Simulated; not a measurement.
{"formula": "ErMo2SbO9", "space_group": "C2/c", "property": "effective masses", "method": {"name": "r²SCAN without spin–orbit coupling or phonons, as the bare bands' conductivity masses, averaged over each edge's carriers at 300 K", "program": "Our DFT code and BoltzTraP2 26.3.1"}, "notes": ["A carrier's mass is the harmonic mean over directions.", "The distance to the next band is the least at one k-point, among the states within 0.1 eV of the edge.", "A density-of-states mass gives the effective density of states at 300 K, and can lie under the conductivity mass where a band isn't parabolic.", "Real 4f levels, which are left out, can lie within the gap, and then take the place of a band edge.", "Values are capped at 50 mₑ. A heavier mass is only rough, and the interpolation's noise can make it far too light.", "Coordinates of k are in the reciprocal axes of the conventional cell.", "The remaining notes are on the crystal's structure and ground state.", "Er is calculated as trivalent, with its 4f electrons held in the core, so their moment and levels are left out. Its PAW file is pslibrary's, regenerated with an added f projector that was set by agreement with VASP.", "The gap in r²SCAN is usually too narrow, but the 4f levels that are left out, above all Pr's and Tb's, can really lie inside a wide gap, and make the real one narrower still.", "The ground state's values with spin–orbit coupling are our DFT code's without it, plus the changes that VASP finds in r²SCAN, since our DFT code can't add it with our PAW files that hold 4f electrons in the core."], "caution": "Some of these results are doubtful; see the notes after them.", "structure": {"cell": {"a": 12.85, "b": 14.012, "c": 10.65, "beta": 123.96}, "sites": [["Er", "4e", 0, 0.1262, 0.25], ["Er", "4e", 0, 0.6705, 0.25], ["Mo", "8f", 0.1529, 0.1069, 0.0263], ["Mo", "8f", 0.246, 0.1883, 0.695], ["Sb", "8f", 0.1353, 0.4812, 0.5337], ["O", "8f", 0.0183, 0.4411, 0.6017], ["O", "8f", 0.0812, 0.0137, 0.8983], ["O", "8f", 0.0824, 0.215, 0.9321], ["O", "8f", 0.116, 0.2629, 0.2705], ["O", "8f", 0.1321, 0.0886, 0.1751], ["O", "8f", 0.1399, 0.1658, 0.5021], ["O", "8f", 0.1781, 0.2701, 0.7541], ["O", "8f", 0.1867, 0.4085, 0.922], ["O", "8f", 0.2153, 0.4239, 0.2027]], "relaxed_in": "r²SCAN", "starting_structure": "a calculated one from the Materials Project"}, "values": {"electron_mass_mₑ": 2.7, "electron_masses_by_direction_mₑ": {"at 18° from c": 1.9, "along b": 3.2, "at 18° from the normal to the bc plane": 3.5}, "electron_density_of_states_mass_mₑ": 3.4, "effective_density_of_conduction_states_at_300_K_per_cm3": 1.5e+20, "conduction_bottom_at": "near k = (0.42, 0, 0.07)", "distance_to_the_next_conduction_band_eV": 0.04, "hole_mass_mₑ": 13, "hole_masses_by_direction_mₑ": {"at 11° from a": 6.7, "at 11° from the normal to the ab plane": 18, "along b": "over 50"}, "hole_density_of_states_mass_mₑ": 9.1, "effective_density_of_valence_states_at_300_K_per_cm3": 6.9e+20, "valence_top_at": "Γ", "distance_to_the_next_valence_band_eV": 0.0}, "ground_state": {"method": "r²SCAN", "program": "our DFT code", "energy_above_hull_meV_per_atom": 0, "magnetic_order_without_4f_moments": "none"}, "notes_on_the_results": {"notes": ["Holes, whose edge lies at Γ: 6.73 mₑ at 11° from a, 17.9 at 11° from the normal to the ab plane and 52 along b, with a harmonic mean of 13.4. Their density-of-states mass, with all bands and valleys, is 9.11 mₑ. At the edge's own wavevector, the next band lies 0.07 eV lower. Among the states within 0.1 eV of the edge, that vertical distance falls to zero."], "on_the_method": {"known_error": "We have no test on bands as narrow as its holes', whose masses depend strongly on the functional, and whose real carriers often hop as small polarons."}}, "run_times": {"this_property": ["Our DFT code, r²SCAN single point with band energies, 6 runs (52 atoms, 18 k-points): from 12 s (bands at 1 k-point) to 2.6 min (bands at 320 k-points) on 16 vCPUs (AMD EPYC), summing to 8.2 min.", "BoltzTraP2, band interpolation and Boltzmann transport (52 atoms, 14 bands, 343 irreducible k-points): 6 s on 4 vCPUs (AMD EPYC).", "Together these used 2.2 vCPU-hours."]}}